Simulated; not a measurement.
{"formula": "Ba2Mg3Si4", "space_group": "C2/m", "property": "orbital make-up of the electronic states", "method": {"name": "r²SCAN, with Löwdin's projections of the states", "program": "our DFT code", "known_error": "In our tests on 61 crystals, our DFT code and VASP agreed within 0.05 eV on a centre and 1 point on a share nine times in ten, but another choice of orbitals often changes a share by 10 to 60% of itself, and typically moves a centre by 0.1 eV, or by 0.3 for an early metal's d and 0.7 for a metal's p."}, "notes": ["Our DFT code projects the states on free atoms' orbitals, made orthogonal by Löwdin's method, and our own script averages over energy, so counts and shares are approximate.", "A shell's centre is the mean energy of the middle 80% of its filled states, over all its element's atoms, and its marks are the means around their 10% and 90% points. Its count includes its share of the bonds, so a formally empty shell has one too.", "Energies are from the Fermi level, and states are counted down to −17 eV. A shell may have gaps between its marks, so its centre is a mean and needn't be a level. Weight in a distant band can pull a mark far out, and the centre too.", "Densities of states are of both spins, and are converged to about 5%, except beside narrow peaks and in dips. Those at the Fermi level are averaged over about 0.1 eV, so beside a steep edge they take in its tail.", "The rest of the states lies in shells that aren't named, such as most elements' outer s, or in no orbital, as between the atoms. Most metals' empty p shells aren't projected on, so their neighbours' counts and shares take in part of that weight.", "The empty d shell of Ba is projected on for the shares, and not for the counts.", "The d shell of Ba is wide enough to take in part of the neighbours' states, so its weight at the Fermi level can be too high.", "These states are calculated without spin–orbit coupling, which would split Ba 5p."], "values": {"filled_shells": {"Ba 5p": {"electrons_per_atom": 6.0, "centre_eV": -13.95, "lower_mark_eV": -14.1, "upper_mark_eV": -13.2}, "Si 3p": {"electrons_per_atom": 3.8, "centre_eV": -2.82, "lower_mark_eV": -6.4, "upper_mark_eV": -1.1}}, "states_at_the_fermi_level_per_eV_per_atom": 0.17, "mean_states_per_eV_per_atom_in_ranges_from_the_fermi_level": {"−1.5 to 0 eV": 0.26, "−0.3 to 0 eV": 0.14, "0 to 0.3 eV": 0.34, "0 to 1.5 eV": 0.4}, "shares_at_the_fermi_level_percent": {"Ba 5d": 44, "Si 3p": 31, "the rest": 25}, "states_at_the_fermi_level_per_eV_per_atom_of_its_element": {"Ba 5d": 0.35, "Si 3p": 0.12}}, "structure": {"cell": {"a": 12.092, "b": 4.628, "c": 15.677, "beta": 94.85}, "sites": [["Ba", "4i", 0.0596, 0, 0.3654], ["Ba", "4i", 0.1585, 0, 0.0898], ["Mg", "4i", 0.1042, 0, 0.8448], ["Mg", "4i", 0.2192, 0, 0.5688], ["Mg", "4i", 0.3388, 0, 0.2948], ["Si", "4i", 0.2787, 0, 0.7455], ["Si", "4i", 0.401, 0, 0.4702], ["Si", "4i", 0.4407, 0, 0.0577], ["Si", "4i", 0.4754, 0, 0.7954]], "relaxed_in": "r²SCAN", "starting_structure": "a calculated one from the Materials Project"}, "ground_state": {"method": "r²SCAN", "program": "our DFT code", "energy_above_hull_meV_per_atom": 0, "magnetic_order": "none"}, "notes_on_the_results": {"notes": ["Within 1.5 eV of the Fermi level the density of states, per eV and atom and averaged over about 0.1 eV, is highest (0.48) at +0.85 eV. Within 1.5 eV of the Fermi level it is lowest (0.14) at −0.10 eV."]}, "run_times": {"this_property": ["Our DFT code, r²SCAN single point with density of states, 2 runs (18 atoms, 192 k-points, 1,125-point k-mesh for the density of states): 43 to 49 s each on 16 vCPUs (AMD EPYC).", "Of these, the runs added for the analysis of the shells used 11 vCPU-minutes.", "Of these, the runs added for the analysis of the Fermi level used 13 vCPU-minutes."]}}